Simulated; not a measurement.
{"formula": "Sr3YRhO6", "space_group": "R-3c", "property": "Seebeck coefficient against doping and temperature", "of": {"carriers": "electrons"}, "method": {"name": "Boltzmann equation at a constant relaxation time, on HSE06's bands with spin–orbit coupling, as our own script fitted them to its levels and r²SCAN's", "program": "The DFT code and BoltzTraP2 26.3.1"}, "notes": ["BoltzTraP2 interpolated the bands from 98 k-points that symmetry leaves distinct, and misses further points near the edges by about 1 meV.", "Each mass is that of one parabolic band with as many electrons and the same conductivity or Seebeck coefficient.", "The values without an axis are for grains of all orientations side by side.", "While one sign of carrier conducts, the coefficient depends on how the relaxation time changes with energy, and not on its length. The second set of values has scattering in proportion to the density of states, which in doped crystals missed measurements by more, nearly always falling short, and sometimes had the wrong sign.", "Doping only moves the Fermi level in the static crystal's bands, which is crude at 10²¹ per cm³. Phonon drag and polarons are left out, and whether the crystal can be so doped or so heated isn't calculated.", "The remaining notes are on the crystal's structure and ground state.", "In our tests on compounds of Rh, Ir, Pd, Pt or Au with oxygen or a halogen, the gap in r²SCAN was typically 30 to 50% narrower than HSE06's, which may itself be too wide."], "caution": "Some of these results are doubtful; see the notes after them.", "values": {"net_doping_per_cm3": [1e+18, 1e+19, 1e+20, 1e+21], "seebeck_coefficient_microvolt_per_K": {"300 K": [-750, -552, -354, -163], "600 K": [-821, -622, -424, -228], "900 K": [-852, -653, -455, -257]}, "seebeck_coefficient_with_scattering_by_density_of_states_microvolt_per_K": {"300 K": [-699, -501, -305, -125], "600 K": [-796, -598, -400, -209], "900 K": [-844, -646, -448, -253]}, "seebeck_coefficient_by_axis_microvolt_per_K": {"a": {"300 K": [-753, -554, -357, -166], "600 K": [-823, -625, -427, -230], "900 K": [-853, -654, -456, -257]}, "c": {"300 K": [-747, -549, -351, -160], "600 K": [-818, -620, -421, -225], "900 K": [-851, -652, -454, -256]}}, "conductivity_over_relaxation_time_1e18_per_ohm_m_s": {"300 K": [0.0079, 0.079, 0.78, 6.7], "600 K": [0.005, 0.05, 0.5, 4.7], "900 K": [0.0039, 0.039, 0.39, 3.7]}, "conductivity_over_relaxation_time_by_axis_1e18_per_ohm_m_s": {"a": {"300 K": [0.006, 0.06, 0.59, 5.2], "600 K": [0.0039, 0.039, 0.39, 3.7], "900 K": [0.0031, 0.031, 0.3, 2.9]}, "c": {"300 K": [0.012, 0.12, 1.1, 9.8], "600 K": [0.0073, 0.072, 0.72, 6.7], "900 K": [0.0055, 0.055, 0.55, 5.2]}}, "fermi_level_above_the_conduction_band_bottom_eV": {"300 K": [-0.17, -0.11, -0.05, 0.02], "600 K": [-0.4, -0.28, -0.16, -0.04], "900 K": [-0.64, -0.46, -0.28, -0.1]}, "conductivity_mass_in_electron_masses": {"300 K": [3.6, 3.6, 3.6, 4.2], "600 K": [5.6, 5.6, 5.6, 6.1], "900 K": [7.3, 7.3, 7.3, 7.7]}, "seebeck_mass_in_electron_masses": {"300 K": [7.3, 7.3, 7.3, 6.9], "600 K": [6.3, 6.3, 6.3, 6.1], "900 K": [5.3, 5.3, 5.3, 5.2]}, "highest_power_factor_over_relaxation_time_1e10_W_per_m_K2_s": {"300 K": 18, "600 K": 24, "900 K": 24}, "doping_at_that_power_factor_per_cm3": {"300 K": 8e+20, "600 K": 1e+21, "900 K": 1e+21}, "seebeck_coefficient_at_that_power_factor_microvolt_per_K": {"300 K": -181, "600 K": -228, "900 K": -257}, "gap_of_these_bands_eV": 4.08}, "structure": {"cell": {"a": 9.775, "c": 11.335}, "sites": [["Sr", "18e", 0.3696, 0, 0.25], ["Y", "6a", 0, 0, 0.25], ["Rh", "6b", 0, 0, 0], ["O", "36f", 0.0226, 0.179, 0.3877]], "relaxed_in": "r²SCAN", "starting_structure": "a calculated one from the Materials Project"}, "ground_state": {"method": "r²SCAN", "program": "dft", "energy_above_hull_meV_per_atom": 0, "magnetic_order": "none"}, "notes_on_the_results": {"notes": ["The bands are r²SCAN's, corrected by a fit to HSE06's own levels at 36 k-points. Near the edges the fit misses a point that is left out of it by about 6 meV, on average.", "The bands have a gap of 4.08 eV, against a gap of 2.62 eV in r²SCAN with spin–orbit coupling.", "Within 0.3 eV of their bottom, the conduction bands have minima at a point near k = (0.5, 0.02, 0.23) (6 valleys) and at Γ (one valley, shared by 2 bands, 0.12 eV higher). Here k is in the reciprocal axes of the conventional cell. Valleys with a barrier of under 15 meV between them count as one.", "The highest power factor is sought among the dopings of 10¹⁷ to 10²¹ per cm³ that give the coefficient the carriers' own sign, and leave the Fermi level within 0.5 eV of the gap. At 600 and 900 K it is still rising at one of those limits."], "on_the_method": {"known_error": "In our only tests with gaps over 1 eV in r²SCAN, on three oxides and TiCoSb, whose gaps reach 2.2 eV, it fell short of all 14 measured coefficients, typically by a third."}}, "run_times": {"this_property": ["r²SCAN+SOC single point with band energies, 4 runs (22 atoms, 32 k-points): from 18 s (bands at 6 k-points) to 77 s (bands at 81 k-points) on 16 vCPUs (AMD EPYC), summing to 3.2 min.", "Gaussian-process model of a hybrid's correction to the bands, 3 runs: 2 to 3 s each on 4 vCPUs (AMD EPYC), summing to 7 s.", "HSE06+SOC single point with band energies, 5 runs (22 atoms, 3×3×3 k-mesh, bands at 6 k-points, light settings): 1.9 to 3.2 min each on 32 vCPUs (AMD EPYC), summing to 12 min.", "BoltzTraP2, band interpolation and Boltzmann transport (22 atoms, 14 bands, 98 irreducible k-points): 6 s on 4 vCPUs (AMD EPYC).", "BoltzTraP2, band interpolation and search for valleys (22 atoms, 14 bands, 98 irreducible k-points): 4 s on 4 vCPUs (AMD EPYC).", "Together these used 7.4 vCPU-hours."]}}